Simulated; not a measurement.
{"formula": "SrCaCoF7", "space_group": "Pnma", "property": "relaxed structure and formation energy", "method": {"name": "r²SCAN+U (U = 2.3 eV on Co)", "program": "dft", "known_error": "On oxides and halides with a U in our tests, it missed measured formation enthalpies by 0.03 eV per atom and volumes by 1% on average. Its competing phases and elements may have used any of our builds. Put on one zero, their energies agreed within 0.13 meV per atom in nine of ten, but about one magnetic run in fifty ended in another state."}, "notes": ["A learned potential took the relaxation's first steps, and DFT finished it. No distortion of lower symmetry was looked for, except any that an order of spins or orbitals brings, so the crystal may be unstable against one.", "The hull is built from a list of measured and predicted phases of these elements, in the same method. Most of those were relaxed by a learned potential and then loosely by DFT, which in a few left the potential's cell as it was.", "The energies of the metals with a U, and of O₂, F₂ and Cl₂, each have a shift that is fitted to measured formation enthalpies.", "In our tests on fluorides of Cr and Co, the method favoured the metal's higher valence by about 0.2 eV per metal atom, which bears on the energy above the hull.", "A label such as F1 counts that element's sites, in the structure's order.", "The formation energy is relative to fcc Sr (ferromagnetic in r²SCAN, unlike the real metal; the moments lower that metal by about 8 meV per Sr atom), fcc Ca, Co's fitted energy and F₂'s fitted energy.", "Our list of phases has no other structure of this formula, so none was compared.", "In our tests on five chlorides and bromides, the gap in r²SCAN with a U was up to 1.5 eV too narrow. We have tested no fluoride, whose gap may be several eV too narrow.", "r²SCAN+U can choose the wrong magnetic order, or give one to a crystal that really has none."], "caution": "Some of these results are doubtful; see the notes after them.", "structure": {"cell": {"a": 7.923, "b": 7.282, "c": 9.875}, "sites": [["Sr", "4c", 0.1931, 0.25, 0.1099], ["Ca", "4c", 0.3789, 0.25, 0.7552], ["Co", "4c", 0.1795, 0.25, 0.4448], ["F", "4c", 0.1242, 0.25, 0.8625], ["F", "4c", 0.384, 0.25, 0.3566], ["F", "4c", 0.4638, 0.25, 0.9796], ["F", "8d", 0.1082, 0.0627, 0.3147], ["F", "8d", 0.2401, 0.5758, 0.0791]], "relaxed_in": "r²SCAN+U (U = 2.3 eV on Co)", "before_relaxation": {"source": "a guess, made by putting other elements into another crystal's structure, and relaxing or resizing it with learned potentials", "space_group": "Pnma", "cell": {"a": 7.879, "b": 7.268, "c": 9.704}, "sites": [["Sr", "4c", 0.2099, 0.25, 0.1105], ["Ca", "4c", 0.386, 0.25, 0.7565], ["Co", "4c", 0.1931, 0.25, 0.4455], ["F", "4c", 0.1304, 0.25, 0.8629], ["F", "4c", 0.3996, 0.25, 0.3588], ["F", "4c", 0.4775, 0.25, 0.9769], ["F", "8d", 0.1239, 0.0695, 0.3218], ["F", "8d", 0.2346, 0.5798, 0.0747]]}}, "values": {"formation_energy_eV_per_atom": -3.411, "energy_above_hull_meV_per_atom": 5, "band_gap_eV": 2.75, "gap_is_direct": true, "least_direct_gap_eV": 2.75, "density_g_per_cm3": 3.73, "volume_Å3_per_atom": 14.24, "magnetic_order": "antiferromagnetic", "kind_of_order_is_decided_in_this_method": true, "net_moment_μB_per_formula_unit": 0.0, "dimensions_of_bonding": 3, "is_polar": false, "nearest_neighbours_Å": {"Co–F": 1.84, "Ca–F": 2.26, "Sr–F": 2.42}, "neighbours": {"Sr": "8 F (7 at 2.42 to 2.53 and 1 at 2.87 Å) [distorted SrF₈ triangular dodecahedron]", "Ca": "7 F at 2.26 to 2.35 Å [CaF₇ pentagonal bipyramid]", "Co": "6 F at 1.84 to 1.96 Å [CoF₆ octahedron, angles 82 to 95°]", "F1": "2 Ca at 2.26 and 2.28 Å and 1 Sr at 2.50 Å", "F2": "1 Co at 1.84 Å and 2 Sr at 2.47 and 2.87 Å", "F3, F4 and F5": "1 Co at 1.87 to 1.96 Å, 1 Ca at 2.32 to 2.35 Å and 1 Sr at 2.42 to 2.53 Å"}, "shortest_distances_of_other_pairs_Å": {"Sr–Co": 3.31, "Ca–Co": 3.45, "Sr–Ca": 3.8, "Ca–Ca": 3.96}, "lowest_mixture_of_other_formulas": [{"formula": "SrCoF5", "space_group": "C2/c", "share_of_atoms": 0.7, "formation_energy_eV_per_atom": -3.055, "structure_is_by_analogy": true}, {"formula": "CaF2", "space_group": "Fm-3m", "share_of_atoms": 0.3, "formation_energy_eV_per_atom": -4.259, "structure_is_from": "the Materials Project"}], "energy_above_that_mixture_meV_per_atom": 5}, "notes_on_the_results": {"notes": ["Through its 8 F, Sr shares a face with 1 Co, edges with 3 Ca, and corners with 2 Sr, 1 Ca and 4 Co. Through its 7 F, Ca shares edges with 3 Sr and 1 Co, and corners with 1 Sr, 2 Ca and 3 Co. Through its 6 F, Co shares a face with 1 Sr, an edge with 1 Ca, and corners with 4 Sr and 3 Ca.", "The relaxed crystal is itself among the listed phases, one built by analogy with a form of SrCaCrF₇.", "Occupations of the d shells' natural orbitals, out of 1 for each spin, with U = 2.3 eV on Co: Co, majority 1.00 × 3, 0.99 × 2 and minority 1.00, 0.30, 0.19, 0.11 × 2.", "The electrons with a U may settle in several states, and this is the lowest that a search found in this cell.", "The band gap is direct, at the zone-boundary point k = (0, 0.5, 0.5). The conduction bands are as low at the zone-boundary point k = (0, 0.5, 0), to within 0.01 eV. Here k is in the reciprocal axes of the conventional cell."]}, "run_times": {"relaxation_and_ground_state": ["The learned potential PET-OMat, first guess at the structure, which DFT may not use (40 atoms): 8 s on 4 vCPUs (Intel Xeon).", "r²SCAN+U single point, 19 runs (spin-polarised): from 15 s (40 atoms, 12 k-points, light settings) to 88 s (80 atoms, 32 k-points, light settings) on 16 vCPUs (AMD EPYC), summing to 14 min.", "r²SCAN+U single point (40 atoms, 24 k-points, light settings): 32 s on 4 vCPUs (AMD EPYC).", "r²SCAN+U search for the lowest filling of the orbitals, 3 runs (40 atoms, 4 k-points, spin-polarised, light settings): 52 s to 32 min each on 4 vCPUs (AMD EPYC), summing to 51 min.", "r²SCAN+U relaxation, 7 runs (40 atoms): from 43 s (72 k-points, 5 steps) to 2.3 min (72 k-points, spin-polarised, 2 steps) on 16 vCPUs (AMD EPYC), summing to 8.8 min.", "r²SCAN+U single point with band energies, 2 runs (40 atoms, 72 k-points, spin-polarised): 90 s (bands at 35 k-points) and 2.0 min (bands at 54 k-points) on 16 vCPUs (AMD EPYC).", "Together these used 11 vCPU-hours."]}}